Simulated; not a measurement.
{"formula": "Tl2HfI4Br2", "space_group": "C2/m", "property": "band gap", "method": {"name": "HSE06, without phonons or spin–orbit coupling, but for the values that name the coupling", "program": "dft", "known_error": "In our tests on 150 semiconductors to which it gave 1 to 4 eV, HSE06 missed the measured gap by 0.3 eV on average, and was up to about 1 eV too narrow in ionic ones."}, "notes": ["The change that spin–orbit coupling makes to the gap is from HSE06 made self-consistent with it.", "In our tests on five halides of Tl or Pb, HSE06's gap with the coupling was 0.4 to 1.0 eV narrower than the measured one."], "structure": {"cell": {"a": 13.029, "b": 7.99, "c": 8.038, "beta": 128.49}, "sites": [["Tl", "4i", 0.2472, 0, 0.7599], ["Hf", "2a", 0, 0, 0], ["I", "8j", 0.0404, 0.2504, 0.2874], ["Br", "4i", 0.2471, 0, 0.1814]], "relaxed_in": "r²SCAN+rVV10", "starting_structure": "a calculated one from the Alexandria database"}, "values": {"band_gap_eV": 2.95, "gap_type": "direct", "valence_top_at": "Γ", "conduction_bottom_at": "Γ", "least_direct_gap_eV": 2.95, "band_gap_with_spin_orbit_eV": 2.81, "gap_type_with_spin_orbit": "indirect", "least_direct_gap_with_spin_orbit_eV": 2.84}, "ground_state": {"method": "r²SCAN+rVV10", "program": "dft", "energy_above_hull_meV_per_atom": 13, "band_gap_eV": 2.37, "band_gap_with_spin_orbit_eV": 2.23, "magnetic_order": "none"}, "run_times": {"this_property": ["HSE06 single point with band energies, 2 runs (9 atoms): 23 s (16 k-points, bands at 1 k-point) and 28 s (3×3×3 k-mesh, bands at 7 k-points) on 16 vCPUs (Intel Xeon).", "HSE06+SOC single point with band energies (9 atoms, 16 k-points, bands at 1 k-point): 36 s on 16 vCPUs (AMD EPYC).", "Together these used 23 vCPU-minutes."]}}